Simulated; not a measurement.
{"formula": "Bi2Mg4O9", "space_group": "P-3c1", "property": "point defect", "of": {"defect": "F on O's site", "site": ["O", "6f", 0.2966, 0, 0.25]}, "method": {"name": "r²SCAN supercell at one k-point, searched from several starting structures in PBEsol, corrected for its size, and set against HSE06's band edges", "program": "VASP 6.6.1, with our DFT code for the band edges and the permittivity, and pydefect 0.10.1 for the correction", "known_error": "Twenty donors' levels were 0.15 eV from measured ones on average, but the seven deeper than 0.1 eV were 0.4 off and the worst 1.4; formation energies were 0.5 eV off for Schottky and Frenkel pairs, nearly all in halides, and a like calculation of neutral oxygen vacancies was 0.8 eV off."}, "notes": ["Charges from +1 to −1 were calculated, in a supercell of 120 atoms whose images lie 10.6 Å apart. There, at one mean-value k-point, away from Γ, VASP relaxed twelve defect structures with PBEsol, and then, with r²SCAN, the best at each charge that the defect held. A relaxation stops, often at its first step in the second functional, once it is predicted to gain under 4 meV more in the first or 8 meV in the second, and that gain is counted. One that runs out of steps may have up to 50 meV left. The size correction (after Kumagai and Oba) uses a static permittivity of 9.8 to 13.7 by axis. Of two sites it is on the one that is lowest at a charge of +1, by 0.02 eV in PBEsol. Its other charges were started only there, and on another site its levels may differ.", "Only the nearest neighbours are listed, so longer bonds may be left out. In such a compound of Bi, HSE06's gap may be too wide as well as too narrow, and the levels' depths err with it. The edges' error also passes into the formation energies of charged states, and of those with a shallow or localised carrier.", "The remaining notes are on the crystal's structure and ground state.", "The gap in r²SCAN is typically 20 to 30% too narrow, by our tests."], "caution": "Some of these results are doubtful; see the notes after them.", "structure": {"cell": {"a": 5.287, "c": 14.23}, "sites": [["Bi", "4c", 0, 0, 0.1406], ["Mg", "4d", "1/3", "2/3", 0.0166], ["Mg", "4d", "1/3", "2/3", 0.3124], ["O", "6f", 0.2966, 0, 0.25], ["O", "12g", 0.0298, 0.3704, 0.9163]], "relaxed_in": "r²SCAN", "starting_structure": "a calculated one from the Alexandria database"}, "values": {"host_band_gap_eV": 2.85, "stable_charges": [1, 0], "further_charges_may_be_stable": true, "transition_levels": [{"charges": "+1/0", "above_valence_band_eV": null, "below_conduction_band_eV": null}], "formation_energy_with_fermi_level_at_valence_band_top_eV": {"+1": -1.29, "0": null}, "formation_energy_with_fermi_level_in_mid_gap_eV": 0.13, "growth_for_these_energies": {"chemical_potentials_from_elements_at_0_K_eV": {"F": -2.84, "O": -0.12}, "in_equilibrium_with": ["solid MgO from the Materials Project", "solid Bi₄O₇ from the Materials Project", "solid MgF₂ from the Materials Project"]}}, "ground_state": {"method": "r²SCAN", "program": "our DFT code", "energy_above_hull_meV_per_atom": 0, "magnetic_order": "none"}, "notes_on_the_results": {"notes": ["Aligned by the mean electrostatic potential, HSE06's valence-band top lies 0.82 eV below r²SCAN's, and its conduction-band bottom 0.22 eV above r²SCAN's, whose gap is 1.81 eV with the supercell's settings. These values leave out spin–orbit coupling, which widens the ground state's gap by 0.04 eV. Unless it is said below, a deep level stays put while those edges move, so its depth changes by that edge's shift.", "The level (+1/0) isn't settled: at a charge of 0, the search for a trapped electron found only one that has at most a quarter of its orbital on any one atom, and whose depth this method can't give. Such a carrier can still be a small polaron that one atom shares with its neighbours. By r²SCAN or r²SCAN+rVV10, with the self-interaction taken out, most that we examined had over two thirds of their orbital on seven atoms. It isn't known whether the defect can turn negative.", "At a charge of +1, it has 2 Mg at 2.06 Å and 2 Bi at 2.46 Å, where O had 2 Mg at 2.07 Å and 2 Bi at 2.21 Å.", "By these energies the crystal can't form from O₂ at 1000 K and 1 bar (−1.10 eV for O), so the growth that needs the least of that gas is taken, whether or not it is the best.", "At a charge of −1 the extra electrons spread widely from each of the search's usual starting structures that settled in PBEsol, whose conduction band lies too low. So four distorted starting structures were relaxed again at a k-point where that band lies 0.50 eV higher. None gave a settled structure with those electrons localised in the gap. A DX centre isn't ruled out.", "These further numbers aren't settled. A state at a charge of 0 isn't counted, since a carrier might trap itself more deeply. If it is counted, then by r²SCAN's own states, at +1, 0 and −1, (+1/0) lies 0.02 eV below the conduction-band bottom. A carrier in a wide orbital is counted from its band edge there, and moves with it from r²SCAN to HSE06. The energy of an electron in a wide orbital depends on the cell. At its one k-point, the perfect crystal's lowest empty level lies 0.39 eV above the conduction-band bottom. At a charge of 0 the search for a trapped electron found one that is bound by 0.70 eV, but only 21% of it lies on its leading atom. The distortion that traps the electron costs 0.75 eV, so that its light would peak at 1.39 eV.", "These numbers aren't settled, and are only for information. With the Fermi level at the valence-band top, the formation energy came out at 1.52 eV or less at a charge of 0. A bound isn't a run's energy, but that of the next charge with a weakly bound carrier added.", "With the Fermi level at the valence-band top, the formation energy is 4.77 eV at a charge of −1. By these runs that charge is never stable, and in a larger cell the defect may not keep it.", "With the Fermi level less than 1.29 eV above the valence-band top its energy is below zero, so it would form until it had pushed the Fermi level back."]}, "run_times": {"this_property": ["Our DFT code, HSE06 single point with band energies (30 atoms, 36 k-points, bands at 1 k-point): 78 s on 16 vCPUs (AMD EPYC).", "Our DFT code, r²SCAN single point with band energies (30 atoms, 72 k-points, bands at 4 k-points): 20 s on 4 vCPUs (AMD EPYC).", "Our DFT code, r²SCAN DFPT Γ-point phonons, permittivity and Born charges with their ground state (30 atoms, 50 k-points, further k-points of its own for the field's response): 2.0 min on 16 vCPUs (AMD EPYC).", "pydefect, finite-size charge corrections, 15 runs: 2 to 4 s each on 4 vCPUs (AMD EPYC), summing to 37 s.", "Its runs, timed or not, include those on the perfect crystal, and any on an element, but not those behind its hull of competing phases."]}}